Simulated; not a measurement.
{"series": "abstraction by a radical, as the face changes (reaction: H(g) + SiH₂Cl* → SiH₂* + HCl(g); crystal: diamond; cover of the other sites: H; other atom's group: H; at a surface C atom)", "what_changes": "the face", "about": "These values are gathered from the members' own records, and the series may have further members that aren't given here. A pair of members is compared in the methods that have both. The methods disagree on it if two put it in opposite orders, each by more than any stated margin, and it's otherwise too close to tell if one is within that margin. Signs are counted likewise. A percentage is null where the mean size is within the margin. Agreement between methods doesn't show that they're right.", "quantities": [{"quantity": "the barrier from the lowest earlier minimum on the surface to the saddle, in eV", "methods_and_checks": ["Plane-wave PAW DFT on slabs in the DFT code, with no zero-point terms. A learned potential proposed the structures, r²SCAN+rVV10 converged them, and any other method is a single point on those. This sort of step missed our check against measurements. Against 3 measured activation energies for an H atom to take hydrogen from silicon or diamond, with zero-point terms added and the lowest of our mechanisms for each, r²SCAN+rVV10 was off by 0.15 eV on average (131% of their mean size), and too low in each. Most of that error is diamond's, as silicon has almost no barrier. RPBE has no dispersion term, so can put a state that dispersion binds, as it does a large adsorbed molecule, far too high. The methods' agreement is therefore also counted without it. A value “on a cluster” is a hybrid's on the slab, corrected to the named method on a cluster that is cut from it, and so isn't independent of that hybrid's."], "members": [{"member": "(001)-2×1", "note": "Its radical was aimed by rule.", "r²SCAN+rVV10": 0.57, "CCSD(T) on a cluster": 0.83, "HSE06-D3(BJ)": 0.66, "rev-vdW-DF2": 0.42, "RPBE": 0.34, "ωB97M-V": 0.82}, {"member": "(110)", "r²SCAN+rVV10": 0.36, "CCSD(T) on a cluster": 0.64, "HSE06-D3(BJ)": 0.45, "rev-vdW-DF2": 0.24, "RPBE": 0.2, "ωB97M-V": 0.62}, {"member": "(111)", "r²SCAN+rVV10": 0.43, "CCSD(T) on a cluster": 0.67, "HSE06-D3(BJ)": 0.51, "rev-vdW-DF2": 0.31, "RPBE": 0.25, "ωB97M-V": 0.67}], "agreement": {"margin": 0.03, "all methods but CCSD(T) on a cluster and RPBE": {"on_each_member's_sign": {"agree": 3, "disagree": 0}, "on_each_pair's_order": {"agree": 3, "disagree": 0}}, "all methods": {"on_each_member's_sign": {"agree": 3, "disagree": 0}, "on_each_pair's_order": {"agree": 2, "disagree": 0, "too_close_to_tell": 1}}, "HSE06-D3(BJ) against r²SCAN+rVV10": {"on_each_member's_sign": {"agree": 3, "disagree": 0}, "on_each_pair's_order": {"agree": 3, "disagree": 0}, "mean_difference": 0.0867, "mean_absolute_difference_as_percent_of_the_mean_size": 19.1, "mean_absolute_difference_in_changes_between_members_as_percent_of_their_mean_size": 4.8}, "rev-vdW-DF2 against r²SCAN+rVV10": {"on_each_member's_sign": {"agree": 3, "disagree": 0}, "on_each_pair's_order": {"agree": 3, "disagree": 0}, "mean_difference": -0.13, "mean_absolute_difference_as_percent_of_the_mean_size": 28.7, "mean_absolute_difference_in_changes_between_members_as_percent_of_their_mean_size": 14.3}, "ωB97M-V against r²SCAN+rVV10": {"on_each_member's_sign": {"agree": 3, "disagree": 0}, "on_each_pair's_order": {"agree": 3, "disagree": 0}, "mean_difference": 0.25, "mean_absolute_difference_as_percent_of_the_mean_size": 55.1, "mean_absolute_difference_in_changes_between_members_as_percent_of_their_mean_size": 9.5}, "CCSD(T) on a cluster against r²SCAN+rVV10": {"on_each_member's_sign": {"agree": 3, "disagree": 0}, "on_each_pair's_order": {"agree": 2, "disagree": 0, "too_close_to_tell": 1}, "mean_difference": 0.26, "mean_absolute_difference_as_percent_of_the_mean_size": 57.4, "mean_absolute_difference_in_changes_between_members_as_percent_of_their_mean_size": 19.0}, "RPBE against r²SCAN+rVV10": {"on_each_member's_sign": {"agree": 3, "disagree": 0}, "on_each_pair's_order": {"agree": 3, "disagree": 0}, "mean_difference": -0.19, "mean_absolute_difference_as_percent_of_the_mean_size": 41.9, "mean_absolute_difference_in_changes_between_members_as_percent_of_their_mean_size": 33.3}}}, {"quantity": "the largest rise on the whole way from the reactants to the products, any desorption included, in eV", "methods_and_checks": ["Plane-wave PAW DFT on slabs in the DFT code, with no zero-point terms. A learned potential proposed the structures, r²SCAN+rVV10 converged them, and any other method is a single point on those. This sort of step missed our check against measurements. Against 3 measured activation energies for an H atom to take hydrogen from silicon or diamond, with zero-point terms added and the lowest of our mechanisms for each, r²SCAN+rVV10 was off by 0.15 eV on average (131% of their mean size), and too low in each. Most of that error is diamond's, as silicon has almost no barrier. RPBE has no dispersion term, so can put a state that dispersion binds, as it does a large adsorbed molecule, far too high. The methods' agreement is therefore also counted without it. A value “on a cluster” is a hybrid's on the slab, corrected to the named method on a cluster that is cut from it, and so isn't independent of that hybrid's."], "members": [{"member": "(001)-2×1", "note": "Its radical was aimed by rule.", "r²SCAN+rVV10": 0.57, "CCSD(T) on a cluster": 0.85, "HSE06-D3(BJ)": 0.66, "rev-vdW-DF2": 0.42, "RPBE": 0.43, "ωB97M-V": 0.86}, {"member": "(110)", "r²SCAN+rVV10": 0.36, "CCSD(T) on a cluster": 0.64, "HSE06-D3(BJ)": 0.45, "rev-vdW-DF2": 0.24, "RPBE": 0.28, "ωB97M-V": 0.65}, {"member": "(111)", "r²SCAN+rVV10": 0.43, "CCSD(T) on a cluster": 0.69, "HSE06-D3(BJ)": 0.51, "rev-vdW-DF2": 0.31, "RPBE": 0.33, "ωB97M-V": 0.7}], "agreement": {"margin": 0.03, "all methods but CCSD(T) on a cluster and RPBE": {"on_each_member's_sign": {"agree": 3, "disagree": 0}, "on_each_pair's_order": {"agree": 3, "disagree": 0}}, "all methods": {"on_each_member's_sign": {"agree": 3, "disagree": 0}, "on_each_pair's_order": {"agree": 3, "disagree": 0}}, "HSE06-D3(BJ) against r²SCAN+rVV10": {"on_each_member's_sign": {"agree": 3, "disagree": 0}, "on_each_pair's_order": {"agree": 3, "disagree": 0}, "mean_difference": 0.0867, "mean_absolute_difference_as_percent_of_the_mean_size": 19.1, "mean_absolute_difference_in_changes_between_members_as_percent_of_their_mean_size": 4.8}, "rev-vdW-DF2 against r²SCAN+rVV10": {"on_each_member's_sign": {"agree": 3, "disagree": 0}, "on_each_pair's_order": {"agree": 3, "disagree": 0}, "mean_difference": -0.13, "mean_absolute_difference_as_percent_of_the_mean_size": 28.7, "mean_absolute_difference_in_changes_between_members_as_percent_of_their_mean_size": 14.3}, "ωB97M-V against r²SCAN+rVV10": {"on_each_member's_sign": {"agree": 3, "disagree": 0}, "on_each_pair's_order": {"agree": 3, "disagree": 0}, "mean_difference": 0.283, "mean_absolute_difference_as_percent_of_the_mean_size": 62.5, "mean_absolute_difference_in_changes_between_members_as_percent_of_their_mean_size": 9.5}, "CCSD(T) on a cluster against r²SCAN+rVV10": {"on_each_member's_sign": {"agree": 3, "disagree": 0}, "on_each_pair's_order": {"agree": 3, "disagree": 0}, "mean_difference": 0.273, "mean_absolute_difference_as_percent_of_the_mean_size": 60.3, "mean_absolute_difference_in_changes_between_members_as_percent_of_their_mean_size": 9.5}, "RPBE against r²SCAN+rVV10": {"on_each_member's_sign": {"agree": 3, "disagree": 0}, "on_each_pair's_order": {"agree": 3, "disagree": 0}, "mean_difference": -0.107, "mean_absolute_difference_as_percent_of_the_mean_size": 23.5, "mean_absolute_difference_in_changes_between_members_as_percent_of_their_mean_size": 28.6}}}, {"quantity": "the saddle's energy from the gas, in eV", "methods_and_checks": ["Plane-wave PAW DFT on slabs in the DFT code, with no zero-point terms. A learned potential proposed the structures, r²SCAN+rVV10 converged them, and any other method is a single point on those. This sort of step missed our check against measurements. Against 3 measured activation energies for an H atom to take hydrogen from silicon or diamond, with zero-point terms added and the lowest of our mechanisms for each, r²SCAN+rVV10 was off by 0.15 eV on average (131% of their mean size), and too low in each. Most of that error is diamond's, as silicon has almost no barrier. RPBE has no dispersion term, so can put a state that dispersion binds, as it does a large adsorbed molecule, far too high. The methods' agreement is therefore also counted without it. A value “on a cluster” is a hybrid's on the slab, corrected to the named method on a cluster that is cut from it, and so isn't independent of that hybrid's."], "members": [{"member": "(001)-2×1", "note": "Its radical was aimed by rule.", "r²SCAN+rVV10": 0.48, "CCSD(T) on a cluster": 0.85, "HSE06-D3(BJ)": 0.63, "rev-vdW-DF2": 0.32, "RPBE": 0.43, "ωB97M-V": 0.86}, {"member": "(110)", "r²SCAN+rVV10": 0.26, "CCSD(T) on a cluster": 0.64, "HSE06-D3(BJ)": 0.42, "rev-vdW-DF2": 0.13, "RPBE": 0.28, "ωB97M-V": 0.65}, {"member": "(111)", "r²SCAN+rVV10": 0.32, "CCSD(T) on a cluster": 0.69, "HSE06-D3(BJ)": 0.48, "rev-vdW-DF2": 0.19, "RPBE": 0.33, "ωB97M-V": 0.7}], "agreement": {"margin": 0.03, "all methods but CCSD(T) on a cluster and RPBE": {"on_each_member's_sign": {"agree": 3, "disagree": 0}, "on_each_pair's_order": {"agree": 3, "disagree": 0}}, "all methods": {"on_each_member's_sign": {"agree": 3, "disagree": 0}, "on_each_pair's_order": {"agree": 3, "disagree": 0}}, "HSE06-D3(BJ) against r²SCAN+rVV10": {"on_each_member's_sign": {"agree": 3, "disagree": 0}, "on_each_pair's_order": {"agree": 3, "disagree": 0}, "mean_difference": 0.157, "mean_absolute_difference_as_percent_of_the_mean_size": 44.3, "mean_absolute_difference_in_changes_between_members_as_percent_of_their_mean_size": 4.5}, "rev-vdW-DF2 against r²SCAN+rVV10": {"on_each_member's_sign": {"agree": 3, "disagree": 0}, "on_each_pair's_order": {"agree": 3, "disagree": 0}, "mean_difference": -0.14, "mean_absolute_difference_as_percent_of_the_mean_size": 39.6, "mean_absolute_difference_in_changes_between_members_as_percent_of_their_mean_size": 13.6}, "ωB97M-V against r²SCAN+rVV10": {"on_each_member's_sign": {"agree": 3, "disagree": 0}, "on_each_pair's_order": {"agree": 3, "disagree": 0}, "mean_difference": 0.383, "mean_absolute_difference_as_percent_of_the_mean_size": 108.5, "mean_absolute_difference_in_changes_between_members_as_percent_of_their_mean_size": 4.5}, "CCSD(T) on a cluster against r²SCAN+rVV10": {"on_each_member's_sign": {"agree": 3, "disagree": 0}, "on_each_pair's_order": {"agree": 3, "disagree": 0}, "mean_difference": 0.373, "mean_absolute_difference_as_percent_of_the_mean_size": 105.7, "mean_absolute_difference_in_changes_between_members_as_percent_of_their_mean_size": 4.5}, "RPBE against r²SCAN+rVV10": {"on_each_member's_sign": {"agree": 3, "disagree": 0}, "on_each_pair's_order": {"agree": 3, "disagree": 0}, "mean_difference": -0.00667, "mean_absolute_difference_as_percent_of_the_mean_size": 7.5, "mean_absolute_difference_in_changes_between_members_as_percent_of_their_mean_size": 31.8}}}, {"quantity": "the adsorption energy, in eV", "methods_and_checks": ["Plane-wave PAW DFT on slabs in the DFT code, with no zero-point terms. A learned potential proposed the structures, r²SCAN+rVV10 converged them, and any other method is a single point on those. This sort of step missed our check against measurements. Against 3 measured activation energies for an H atom to take hydrogen from silicon or diamond, with zero-point terms added and the lowest of our mechanisms for each, r²SCAN+rVV10 was off by 0.15 eV on average (131% of their mean size), and too low in each. Most of that error is diamond's, as silicon has almost no barrier. RPBE has no dispersion term, so can put a state that dispersion binds, as it does a large adsorbed molecule, far too high. The methods' agreement is therefore also counted without it. A value “on a cluster” is a hybrid's on the slab, corrected to the named method on a cluster that is cut from it, and so isn't independent of that hybrid's."], "members": [{"member": "(001)-2×1", "note": "Its radical was aimed by rule.", "r²SCAN+rVV10": -0.1, "CCSD(T) on a cluster": 0.01, "HSE06-D3(BJ)": -0.03, "rev-vdW-DF2": -0.1, "RPBE": 0.09, "ωB97M-V": 0.04}, {"member": "(110)", "r²SCAN+rVV10": -0.11, "CCSD(T) on a cluster": 0.0, "HSE06-D3(BJ)": -0.04, "rev-vdW-DF2": -0.12, "RPBE": 0.08, "ωB97M-V": 0.03}, {"member": "(111)", "r²SCAN+rVV10": -0.11, "CCSD(T) on a cluster": 0.02, "HSE06-D3(BJ)": -0.03, "rev-vdW-DF2": -0.12, "RPBE": 0.08, "ωB97M-V": 0.03}], "agreement": {"margin": 0.03, "all methods but CCSD(T) on a cluster and RPBE": {"on_each_member's_sign": {"agree": 0, "disagree": 1, "too_close_to_tell": 2}, "on_each_pair's_order": {"agree": 0, "disagree": 0, "too_close_to_tell": 3}}, "all methods": {"on_each_member's_sign": {"agree": 0, "disagree": 3}, "on_each_pair's_order": {"agree": 0, "disagree": 0, "too_close_to_tell": 3}}, "HSE06-D3(BJ) against r²SCAN+rVV10": {"on_each_member's_sign": {"agree": 1, "disagree": 0, "too_close_to_tell": 2}, "on_each_pair's_order": {"agree": 0, "disagree": 0, "too_close_to_tell": 3}, "mean_difference": 0.0733, "mean_absolute_difference_as_percent_of_the_mean_size": 68.8, "mean_absolute_difference_in_changes_between_members_as_percent_of_their_mean_size": null}, "rev-vdW-DF2 against r²SCAN+rVV10": {"on_each_member's_sign": {"agree": 3, "disagree": 0}, "on_each_pair's_order": {"agree": 0, "disagree": 0, "too_close_to_tell": 3}, "mean_difference": -0.00667, "mean_absolute_difference_as_percent_of_the_mean_size": 6.2, "mean_absolute_difference_in_changes_between_members_as_percent_of_their_mean_size": null}, "ωB97M-V against r²SCAN+rVV10": {"on_each_member's_sign": {"agree": 0, "disagree": 1, "too_close_to_tell": 2}, "on_each_pair's_order": {"agree": 0, "disagree": 0, "too_close_to_tell": 3}, "mean_difference": 0.14, "mean_absolute_difference_as_percent_of_the_mean_size": 131.2, "mean_absolute_difference_in_changes_between_members_as_percent_of_their_mean_size": null}, "CCSD(T) on a cluster against r²SCAN+rVV10": {"on_each_member's_sign": {"agree": 0, "disagree": 0, "too_close_to_tell": 3}, "on_each_pair's_order": {"agree": 0, "disagree": 0, "too_close_to_tell": 3}, "mean_difference": 0.117, "mean_absolute_difference_as_percent_of_the_mean_size": 109.4, "mean_absolute_difference_in_changes_between_members_as_percent_of_their_mean_size": null}, "RPBE against r²SCAN+rVV10": {"on_each_member's_sign": {"agree": 0, "disagree": 3}, "on_each_pair's_order": {"agree": 0, "disagree": 0, "too_close_to_tell": 3}, "mean_difference": 0.19, "mean_absolute_difference_as_percent_of_the_mean_size": 178.1, "mean_absolute_difference_in_changes_between_members_as_percent_of_their_mean_size": null}}}, {"quantity": "the reaction energy, in eV"}]}